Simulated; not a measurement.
{"series": "surface segregation, as the strain changes (dopant: P; crystal: Si; face: (001)-2×1; cover: none)", "what_changes": "the strain", "about": "These values are gathered from the members' own records, and the series may have further members that aren't given here. A pair of members is compared in the methods that have both. The methods disagree on it if two put it in opposite orders, each by more than any stated margin, and it's otherwise too close to tell if one is within that margin. Signs are counted likewise. A percentage is null where the mean size is within the margin. Agreement between methods doesn't show that they're right.", "quantities": [{"quantity": "the segregation energy from a deep layer to the lowest site in the outermost layer of the atoms that it replaces, with any cover left in place, in eV", "methods_and_checks": ["Plane-wave PAW DFT on slabs in VASP 6.6.1, with no zero-point terms. The structures were relaxed with r²SCAN+rVV10, and any other method is a single point on those. This sort of step missed our check against measurements. Against 6 measured segregation enthalpies on Si(001) and Ge(001), r²SCAN+rVV10 was off by 0.29 eV on average (53% of their mean size), and too low in 4. On the same structures the error was 0.30 eV (53%) in HSE06-D3(BJ), 0.26 eV (47%) in rev-vdW-DF2, 0.28 eV (51%) in RPBE. Of 9 differences over 0.3 eV between those cases, r²SCAN+rVV10 had the right sign in 8, and was off by 0.39 eV (72%) on average. The references are all one laboratory's, from growth that may not have reached equilibrium, and no compound was checked. These checks, and any counts of repeated searches, are from calculations in our DFT code, another code. On our DFT code's structures for 81 cases, VASP's barriers and energies differed from that code's by a mean 0.016 eV in r²SCAN+rVV10 (1.4% of their mean size), by 0.009 eV or less in HSE06-D3(BJ) and RPBE (under 1%), and by 0.031 eV in rev-vdW-DF2 (3%). In the 38 quickest of 64 cases that were repeated whole, r²SCAN+rVV10's values differed by a median 0.013 eV (1%). But three of those searches ended with another path or site, and had values up to fourfold, or 1.5 eV, apart. RPBE has no dispersion term, so can put a state that dispersion binds, as it does a large adsorbed molecule, far too high. The methods' agreement is therefore also counted without it. "], "members": [{"member": "strained by −3.0% in its plane", "note": "Its own record lists a doubt.", "r²SCAN+rVV10": -1.14, "HSE06-D3(BJ)": -1.17, "rev-vdW-DF2": -0.89, "RPBE": -0.94}, {"member": "strained by −1.5% in its plane", "note": "Its own record lists a doubt.", "r²SCAN+rVV10": -1.15, "HSE06-D3(BJ)": -1.17, "rev-vdW-DF2": -0.92, "RPBE": -0.98}, {"member": "strained by +1.5% in its plane", "note": "Its own record lists a doubt. Its deep reference's carrier lies at the surface, so the value depends on that depth.", "r²SCAN+rVV10": -1.11, "HSE06-D3(BJ)": -1.1, "rev-vdW-DF2": -0.9, "RPBE": -0.96}, {"member": "strained by +3.0% in its plane", "note": "Its own record lists a doubt. In one of its states a bare dimer is flat, and the methods disagree on what that costs. Its deep reference's carrier is trapped far from the dopant, so the value depends on that depth.", "r²SCAN+rVV10": -1.12, "rev-vdW-DF2": -0.9, "RPBE": -0.96}], "agreement": {"margin": 0.03, "all methods but RPBE": {"on_each_member's_sign": {"agree": 4, "disagree": 0}, "on_each_pair's_order": {"agree": 0, "disagree": 0, "too_close_to_tell": 6}}, "all methods": {"on_each_member's_sign": {"agree": 4, "disagree": 0}, "on_each_pair's_order": {"agree": 0, "disagree": 0, "too_close_to_tell": 6}}, "rev-vdW-DF2 against r²SCAN+rVV10": {"on_each_member's_sign": {"agree": 4, "disagree": 0}, "on_each_pair's_order": {"agree": 0, "disagree": 0, "too_close_to_tell": 6}, "mean_difference": 0.227, "mean_absolute_difference_as_percent_of_the_mean_size": 20.1, "mean_absolute_difference_in_changes_between_members_as_percent_of_their_mean_size": null}, "HSE06-D3(BJ) against r²SCAN+rVV10": {"on_each_member's_sign": {"agree": 3, "disagree": 0}, "on_each_pair's_order": {"agree": 1, "disagree": 0, "too_close_to_tell": 2}, "mean_difference": -0.0133, "mean_absolute_difference_as_percent_of_the_mean_size": 1.8, "mean_absolute_difference_in_changes_between_members_as_percent_of_their_mean_size": null}, "RPBE against r²SCAN+rVV10": {"on_each_member's_sign": {"agree": 4, "disagree": 0}, "on_each_pair's_order": {"agree": 0, "disagree": 0, "too_close_to_tell": 6}, "mean_difference": 0.17, "mean_absolute_difference_as_percent_of_the_mean_size": 15.0, "mean_absolute_difference_in_changes_between_members_as_percent_of_their_mean_size": null}}}, {"quantity": "the segregation energy from a deep layer to the lowest site in the second outermost layer of the atoms that it replaces, with any cover left in place, in eV", "methods_and_checks": ["Plane-wave PAW DFT on slabs in VASP 6.6.1, with no zero-point terms. The structures were relaxed with r²SCAN+rVV10, and any other method is a single point on those. This sort of step missed our check against measurements. Against 6 measured segregation enthalpies on Si(001) and Ge(001), r²SCAN+rVV10 was off by 0.29 eV on average (53% of their mean size), and too low in 4. On the same structures the error was 0.30 eV (53%) in HSE06-D3(BJ), 0.26 eV (47%) in rev-vdW-DF2, 0.28 eV (51%) in RPBE. Of 9 differences over 0.3 eV between those cases, r²SCAN+rVV10 had the right sign in 8, and was off by 0.39 eV (72%) on average. The references are all one laboratory's, from growth that may not have reached equilibrium, and no compound was checked. These checks, and any counts of repeated searches, are from calculations in our DFT code, another code. On our DFT code's structures for 81 cases, VASP's barriers and energies differed from that code's by a mean 0.016 eV in r²SCAN+rVV10 (1.4% of their mean size), by 0.009 eV or less in HSE06-D3(BJ) and RPBE (under 1%), and by 0.031 eV in rev-vdW-DF2 (3%). In the 38 quickest of 64 cases that were repeated whole, r²SCAN+rVV10's values differed by a median 0.013 eV (1%). But three of those searches ended with another path or site, and had values up to fourfold, or 1.5 eV, apart. RPBE has no dispersion term, so can put a state that dispersion binds, as it does a large adsorbed molecule, far too high. The methods' agreement is therefore also counted without it. "], "members": [{"member": "strained by −3.0% in its plane", "note": "Its own record lists a doubt.", "HSE06-D3(BJ)": -0.52, "rev-vdW-DF2": -0.32, "RPBE": -0.34}, {"member": "strained by −1.5% in its plane", "note": "Its own record lists a doubt.", "HSE06-D3(BJ)": -0.46, "rev-vdW-DF2": -0.29, "RPBE": -0.32}, {"member": "strained by +1.5% in its plane", "note": "Its own record lists a doubt. Its deep reference's carrier lies at the surface, so the value depends on that depth.", "rev-vdW-DF2": -0.33, "RPBE": -0.36}, {"member": "strained by +3.0% in its plane", "note": "Its own record lists a doubt. In one of its states a bare dimer is flat, and the methods disagree on what that costs. Its deep reference's carrier is trapped far from the dopant, so the value depends on that depth.", "rev-vdW-DF2": -0.36, "RPBE": -0.39}]}]}